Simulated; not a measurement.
{"formula": "C9H10Cl2N2", "space_group": "P-1", "property": "effective masses", "method": {"name": "r²SCAN+rVV10 without spin–orbit coupling or phonons, as the bare bands' conductivity masses, averaged over each edge's carriers at 300 K", "program": "The DFT code and BoltzTraP2 26.3.1", "known_error": "We have no test on crystals of molecules or on bands as narrow as its electrons', whose masses depend strongly on the functional, and whose real carriers often hop as small polarons."}, "notes": ["A carrier's mass is the harmonic mean over directions.", "The distance to the next band is the least at one k-point, among the states within 0.1 eV of the edge.", "A density-of-states mass gives the effective density of states at 300 K, and can lie under the conductivity mass where a band isn't parabolic.", "Values are capped at 50 mₑ. A heavier mass is only rough, and the interpolation's noise can make it far too light.", "Coordinates of k are in the reciprocal axes of the conventional cell.", "The remaining notes are on the crystal's structure and ground state.", "In a crystal of molecules, the gap in r²SCAN+rVV10 was typically 35 to 45% narrower than by G₀W₀ in our tests."], "values": {"electron_mass_mₑ": 15, "electron_masses_by_direction_mₑ": {"at 16° from [01−1]": 6.9, "at 18° from [011]": 26, "at 14° from the normal to the bc plane": "over 50"}, "electron_density_of_states_mass_mₑ": 12, "effective_density_of_conduction_states_at_300_K_per_cm3": 1e+21, "conduction_bottom_at": "zone-boundary point k = (0, 0, 0.5)", "distance_to_the_next_conduction_band_eV": 0.24, "hole_mass_mₑ": 2.5, "hole_masses_by_direction_mₑ": {"at 18° from [01−1]": 2.0, "at 20° from c": 2.6, "at 3° from the normal to the bc plane": 3.2}, "hole_density_of_states_mass_mₑ": 2.4, "effective_density_of_valence_states_at_300_K_per_cm3": 9.5e+19, "valence_top_at": "zone-boundary point k = (0, 0, 0.5)", "distance_to_the_next_valence_band_eV": 0.23}, "structure": {"cell": {"a": 7.951, "b": 8.223, "c": 8.37, "alpha": 74.52, "beta": 78.67, "gamma": 61.43}, "sites": [["C", "2i", 0.0257, 0.2221, 0.3371], ["C", "2i", 0.0769, 0.902, 0.2376], ["C", "2i", 0.0601, 0.2576, 0.8588], ["C", "2i", 0.096, 0.7428, 0.1878], ["C", "2i", 0.1066, 0.9388, 0.7618], ["C", "2i", 0.1296, 0.7793, 0.7101], ["C", "2i", 0.2081, 0.0653, 0.3351], ["C", "2i", 0.2334, 0.908, 0.2865], ["C", "2i", 0.2363, 0.0975, 0.8586], ["H", "2i", -0.0076, 0.6557, 0.6215], ["H", "2i", 0.049, 0.3775, 0.8983], ["H", "2i", 0.235, 0.6201, 0.1858], ["H", "2i", 0.3265, 0.0712, 0.3745], ["H", "2i", 0.3145, 0.5271, 0.6371], ["H", "2i", 0.3733, 0.7865, 0.2858], ["H", "2i", 0.3632, 0.0865, 0.899], ["H", "2i", 0.3532, 0.5335, 0.8249], ["H", "2i", 0.388, 0.8278, 0.8334], ["H", "2i", 0.4289, 0.6505, 0.6439], ["N", "2i", 0.2552, 0.9466, 0.8125], ["N", "2i", 0.3161, 0.6176, 0.705], ["Cl", "2i", 0.3375, 0.3432, 0.5027], ["Cl", "2i", 0.3774, 0.3402, 0.0351]], "relaxed_in": "r²SCAN+rVV10", "starting_structure": "a measured one from the Crystallography Open Database"}, "ground_state": {"method": "r²SCAN+rVV10", "program": "dft", "energy_above_hull_meV_per_atom": 193, "magnetic_order": "none"}, "notes_on_the_results": {"notes": ["Electrons, whose edge lies at the zone-boundary point k = (0, 0, 0.5): 6.92 mₑ at 16° from [01−1], 25.8 at 18° from [011] and 56 at 14° from the normal to the bc plane, with a harmonic mean of 14.9. Their density-of-states mass, with all bands and valleys, is 12.0 mₑ. At the edge's own wavevector, the next band lies 0.41 eV higher. Among the states within 0.1 eV of the edge, that vertical distance falls to about 0.24 eV.", "The remaining notes are on the crystal's structure and ground state.", "Its volume ends 6% smaller than in the measured structure from which it began. The calculation leaves out thermal and zero-point expansion."]}, "run_times": {"this_property": ["r²SCAN+rVV10 single point with band energies, 5 runs (46 atoms, 3×3×3 k-mesh): from 7 s (bands at 1 k-point) to 26 s (bands at 320 k-points) on 16 vCPUs, summing to 84 s.", "BoltzTraP2, band interpolation and Boltzmann transport (46 atoms, 7 bands, 327 irreducible k-points): 4 s on 4 vCPUs (AMD EPYC).", "Together these used 23 vCPU-minutes."]}}